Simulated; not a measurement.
{"formula": "V2MoCo9", "space_group": "R3m", "property": "electric field gradients and quadrupole couplings", "method": {"name": "r²SCAN", "program": "dft", "known_error": "In our tests on 74 crystals, none a known magnet or with a U, 83 quadrupole couplings lay typically 10% from the measured ones, but small ones can be far off, and in four salts with nearly degenerate d orbitals Fe's Mössbauer splittings were mostly 1.6 to 3 times too large."}, "notes": ["The gradients are for atoms at rest. Vzz is the tensor's principal value of largest size. A coupling is the size of eQVzz/h, for the isotope's tabulated quadrupole moment Q (Stone, IAEA, INDC(NDS)-0833, 2021). A site's number counts its element's sites in the structure's order.", "The gradients are those of the magnetic state, whose order, uneven filling of the orbitals or slight distortion can give a site a gradient or an asymmetry that the structure's symmetry forbids. Where it makes a site's atoms differ, the largest is given. An NQR line leaves out the hyperfine field of that order, which would split it.", "The remaining notes are on the crystal's structure and ground state.", "r²SCAN puts the magnetic metals Cr, Fe and Co too low in energy beside many of their compounds, so one that has been made can seem unstable, most of all where that element is among its competing phases.", "r²SCAN can give a metal moments that are too large, or that the real one lacks, and can choose the wrong order."], "caution": "Some of these results are doubtful; see the notes after them.", "values": {"sites": {"V1": {"Vzz_1e21_V_per_m2": -0.63, "asymmetry": 0.0, "Vzz_axis": "along c", "isotope": "51V", "quadrupole_coupling_size_MHz": 0.791, "highest_NQR_line_MHz": 0.17}, "V2": {"Vzz_1e21_V_per_m2": -0.6, "asymmetry": 0.0, "Vzz_axis": "along c", "isotope": "51V", "quadrupole_coupling_size_MHz": 0.757, "highest_NQR_line_MHz": 0.162}, "Mo": {"Vzz_1e21_V_per_m2": -1.85, "asymmetry": 0.0, "isotope": "95Mo", "quadrupole_coupling_size_MHz": 0.987, "highest_NQR_line_MHz": 0.296}, "Co1": {"Vzz_1e21_V_per_m2": -1.46, "asymmetry": 0.98, "isotope": "59Co", "quadrupole_coupling_size_MHz": 14.8, "highest_NQR_line_MHz": 2.85}, "Co2": {"Vzz_1e21_V_per_m2": -2.9, "asymmetry": 0.48, "isotope": "59Co", "quadrupole_coupling_size_MHz": 29.4, "highest_NQR_line_MHz": 6.15}, "Co3": {"Vzz_1e21_V_per_m2": -1.33, "asymmetry": 0.98, "isotope": "59Co", "quadrupole_coupling_size_MHz": 13.5, "highest_NQR_line_MHz": 2.6}}}, "structure": {"cell": {"a": 5.007, "c": 18.204}, "sites": [["V", "3a", 0, 0, 0], ["V", "3a", 0, 0, 0.2178], ["Mo", "3a", 0, 0, 0.4376], ["Co", "9b", 0.163, 0.837, 0.7739], ["Co", "9b", 0.1679, 0.8321, 0.5523], ["Co", "9b", 0.1709, 0.8291, 0.3287]], "relaxed_in": "r²SCAN", "starting_structure": "a calculated one from the Materials Project"}, "ground_state": {"method": "r²SCAN", "program": "dft", "energy_above_hull_meV_per_atom": 81, "magnetic_order": "ferrimagnetic"}, "notes_on_the_results": {"notes": ["By Löwdin's projections, V1's d orbitals hold 3.95 electrons, and dxy + dx²−y² − (dxz + dyz)/2 − dz² is −0.03, with z along the axis of Vzz; V2's d orbitals hold 3.95 electrons, and dxy + dx²−y² − (dxz + dyz)/2 − dz² is −0.01, with z along the axis of Vzz. These counts move charge from anions to cations, so they compare only between sites with like neighbours, and to about 0.03 electron. A positive imbalance makes Vzz more positive, but uneven p orbitals, which aren't counted, often outweigh it.", "At Mo, Co1, Co2 and Co3, a coarser mesh of k-points may change the gradient by up to a quarter, or by 0.04 × 10²¹ V/m² where it is small.", "Where the asymmetry is near 1, Vzz's sign and axis say little."]}, "run_times": {"this_property": ["r²SCAN single point with electric field gradients, 2 runs (12 atoms, spin-polarised): 58 s (700 k-points) and 2.0 min (1,600 k-points) on 16 vCPUs (AMD EPYC).", "r²SCAN single point (12 atoms, 700 k-points, spin-polarised): 66 s on 16 vCPUs (AMD EPYC).", "Together these used 65 vCPU-minutes."]}}